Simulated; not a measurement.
{"formula": "AgIn6Sn", "space_group": "P-1", "property": "optical response and colour of a metal", "method": {"name": "r²SCAN", "program": "dft", "known_error": "In our tests on 21 metals, its reflectance near 633 nm missed the measured one by 4 percentage points in the median, but by 19 to 28 in copper, TiN and AuAl₂, and in an earlier test by 38 in VN."}, "notes": ["The spectrum is that of independent particles, without local fields or spin–orbit coupling. The free electrons' damping isn't calculated, but taken as 0.1 eV. The transitions between bands are smeared by 0.1 eV, and their lifetimes, which would smooth peaks and dips, are left out.", "A reflectance is a flat surface's at normal incidence, and the colour is that of its mirror reflection in daylight. They and ε are means over polarisations. The film is free-standing and has that mean ε, and the sunlight is AM1.5G. The sphere is far smaller than the wavelength, and a value for a range is a mean over photon energy.", "The lowest plasmon is taken as the first energy at which ε₁ rises through zero with an ε₂ under 2, or under 5 if that zero is sharp. The strongest peak of energy loss can lie far higher. Over 8 eV ε₁ often grazes zero, so the plasmon can be many eV wide, and another zero could have counted. Its energy hasn't been tested against measurement.", "The remaining notes are on the crystal's structure and ground state.", "r²SCAN puts grey tin, the reference for Sn, about 0.1 eV per atom too far below white tin, the metal (against the real difference in Mehl et al., arXiv:2010.07168). So a metal's formation energy can be about 0.1 eV too high for each Sn atom, as our fit to measured intermetallics also finds, with a wide scatter. That changes its energy above the hull only where elemental Sn is a competing phase."], "structure": {"cell": {"a": 4.684, "b": 7.492, "c": 7.442, "alpha": 63.22, "beta": 73.3, "gamma": 72.32}, "sites": [["Ag", "1a", 0, 0, 0], ["In", "2i", 0.1248, 0.5447, 0.1996], ["In", "2i", 0.2241, 0.7897, 0.727], ["In", "2i", 0.4154, 0.95, 0.2448], ["Sn", "1h", 0.5, 0.5, 0.5]], "relaxed_in": "r²SCAN", "starting_structure": "a calculated one from the Alexandria database"}, "values": {"unscreened_plasma_energy_of_free_electrons_eV": 6.0, "least_unscreened_plasma_energy_over_polarisations_eV": 5.64, "polarisation_of_plasmon_and_onset": "in the direction in which the crystal conducts best", "lowest_plasmon_eV": 11.06, "interband_onset_eV": null, "reflectance_percent": {"450 nm": 81, "550 nm": 80, "633 nm": 82, "650 nm": 83}, "permittivity_at_633_nm": {"ε1": -27, "ε2": 17}, "interband_ε2": {"0.5 eV": 169, "0.75 eV": 116, "1 eV": 71, "1.25 eV": 45, "1.5 eV": 32, "2 eV": 16, "3 eV": 6.6, "5 eV": 2.2}, "plasmonic_quality_−ε1/ε2_at_633_nm": 1.6, "colour_CIELAB": {"L*": 92, "a*": 1, "b*": 0, "C*": 1}, "sunlight_absorbed_by_an_opaque_piece_percent": 17, "daylight_through_a_10_nm_film_percent": 19, "width_of_hyperbolic_range_eV": 0.0, "absorption_of_a_small_sphere_in_water_um2_per_um3": {"400 to 700 nm": 8.5, "700 to 1350 nm": 1.7}, "mean_interband_ε2_from_800_to_2500_nm": 80}, "ground_state": {"method": "r²SCAN", "program": "dft", "energy_above_hull_meV_per_atom": 70, "magnetic_order": "none"}, "notes_on_the_results": {"notes": ["The free electrons' plasma energy is 6.00 eV (6.5 at 33° from c, 5.9 at 57° from b and 5.6 at 17° from a). The plasmon is given for light polarised in the direction in which the crystal conducts best. With the transitions between bands, the lowest plasmon lies at 11.06 eV, where that polarisation's ε₁ rises through zero and ε₂, with the free electrons' part, is 0.37.", "For light polarised in the direction in which the crystal conducts best, the ε₂ of the transitions between bands is already over 1 at 0.3 eV, the lowest energy that is looked at, so no onset is given. A clear window, in which it stays under 1 just above the plasmon, is looked for only where the plasmon lies under 5 eV.", "At 633 nm, depending on the polarisation, the reflectance runs from 79 to 89%, a contrast of 10 points.", "The absorption of a small sphere of it in water has no strong, clear peak between 0.5 and 5 eV, but rises to 171 μm² per μm³ by 5 eV. The sphere's plasmon needs ε₁ near −3.5 and a small ε₂."]}, "run_times": {"this_property": ["r²SCAN single point with independent-particle optics (8 atoms, 288 k-points, 72-point k-mesh for the optics, 117 bands, k·p interpolation between the k-points): 63 s on 16 vCPUs (Intel Xeon)."]}}